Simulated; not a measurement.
{"formula": "Sr3CoIrO6", "space_group": "C2/c", "property": "magnetic ground state among collinear orders", "method": {"name": "r²SCAN+U (U = 2.3 eV on Co)", "program": "dft", "known_error": "On oxides and halides with a U in our tests, it told rightly whether a magnet has a net moment or is an antiferromagnet in 158 of 184, missed measured ordered moments by 0.3 μB on average, and gave an order to 10 of 11 that really have none. Its competing phases and elements may have used one too. Put on one zero, their energies agreed within 0.13 meV per atom in nine of ten, but about one magnetic run in fifty ended in another state."}, "notes": ["The moments are spins alone, and a site's is that within a sphere whose radius is about 0.4 of its atom's shortest bond. That holds only a third to three quarters of a 4d or 5d ion's spin.", "A label such as O2 counts that element's sites, in the structure's order.", "The values with spin–orbit coupling rest on a further run, with no atom moved and the spins started along c. All the others leave it out.", "The ground state's two gaps alone don't show whether spin–orbit coupling has inverted the bands.", "The magnetic orders were compared without spin–orbit coupling, which is strong on Ir, and can change which is lowest.", "With a U, an order of the d orbitals can distort a crystal far more than it really does."], "caution": "Some of these results are doubtful; see the notes after them.", "structure": {"cell": {"a": 9.39, "b": 9.62, "c": 6.605, "beta": 93.19}, "sites": [["Sr", "4e", 0, 0.113, 0.25], ["Sr", "8f", 0.1822, 0.4308, 0.3826], ["Co", "4e", 0, 0.7436, 0.25], ["Ir", "4c", 0.25, 0.25, 0], ["O", "8f", 0.0564, 0.3453, 0.0289], ["O", "8f", 0.1267, 0.0889, 0.9073], ["O", "8f", 0.2289, 0.3189, 0.7141]], "relaxed_in": "r²SCAN+U (U = 2.3 eV on Co)", "starting_structure": "a calculated one from the Materials Cloud three-dimensional crystals database, as copied in the data set Massive Atomic Diversity"}, "values": {"magnetic_order": "ferromagnetic", "kind_of_order_is_decided_in_this_method": false, "net_moment_μB_per_formula_unit": 4.0, "magnetisation_T": 0.31, "site_moments_μB": {"Co": 2.61, "Ir": 0.47, "O2": 0.1, "O3": 0.1, "O1": 0.07}, "with_spin_orbit": {"sizes_of_spin_moments_μB": {"Co": 2.6, "Ir": 0.4}, "net_spin_moment_μB_per_formula_unit": 3.86}, "without_it_on_the_same_k_points": {"sizes_of_spin_moments_μB": {"Co": 2.61, "Ir": 0.47}, "net_spin_moment_μB_per_formula_unit": 4.0}, "list_of_orders": [{"order": "parallel spins", "energy_meV_per_magnetic_atom": 0}, {"order": "spins opposed in none of the Co–Ir pairs at 2.79 Å and 3/8 at 5.59 Å", "energy_meV_per_magnetic_atom": 0.0}, {"order": "spins opposed in none of the Co–Ir pairs at 2.79 Å and 3/4 at 5.59 Å", "energy_meV_per_magnetic_atom": 0.0}, {"order": "spins opposed in none of the Co–Ir pairs at 2.79 Å and half at 5.59 Å", "energy_meV_per_magnetic_atom": 0.6}, {"order": "Co opposed to Ir (spins opposed in all of the Co–Ir pairs at 2.79 Å and all at 5.59 Å)", "energy_meV_per_magnetic_atom": 18.3}]}, "measured": ["Measured on Sr3CoIrO6 (R-3c): ordered moment 3.6 μB (for Co, 4 K, neutron powder diffraction).", "Measured on Sr3CoIrO6 (R-3c): ordered moment 0.6 μB (for Ir, 4 K, neutron powder diffraction)."], "ground_state": {"method": "r²SCAN+U", "program": "dft", "energy_above_hull_meV_per_atom": 0}, "notes_on_the_results": {"notes": ["By their coarse meshes of k-points, the list's energies can be several meV off.", "The crystal's relaxation began in space group R-3c with 22 atoms in the primitive cell, and didn't keep that symmetry.", "The magnetic order is undecided, since the lowest states are too close to rank with confidence. One of them has opposed spins and no net moment, and the values are for another.", "This is the lowest state found from 20 collinear starts. The list's distances and energies, per Co or Ir atom, are from rougher runs with fewer k-points, on the structure relaxed from parallel spins. With the full k-points, and relaxed only where that promised a gain, the best other state lies within 0.1 meV per Co or Ir atom of it. An order that turns over less often, as with two layers up and two down, lies closer to parallel spins, at 0.0 meV per Co or Ir atom with the full k-points, but isn't counted as the best other state. The list leaves out further states, from +8.6 up.", "The electrons with a U may settle in several states, and this is the lowest that a search found in this cell. The orbitals with a U have less symmetry than the starting structure, and the atoms were free to follow. A run that starts from free atoms' orbitals, with high parallel spins, ends instead in a metal. Before DFT's relaxation, which may have begun from a structure that a learned potential had relaxed, that lies 42 meV per atom above the lowest state that a search of the orbitals finds.", "The crystal has moments on Ir, which has no U, and in our tests on such compounds the gap in r²SCAN+U was typically a third of HSE06's."]}}